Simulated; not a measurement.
{"formula": "Ag2GeSiTe4", "space_group": "Fmm2", "property": "Seebeck coefficient against doping and temperature", "of": {"carriers": "electrons"}, "method": {"name": "Boltzmann equation at a constant relaxation time, on HSE06's bands with spin–orbit coupling, as our own script fitted them to its levels and r²SCAN's", "program": "The DFT code and BoltzTraP2 26.3.1", "known_error": "In our tests on five undoped semimetals at 300 K, it had the wrong sign in two, and missed the measured coefficients by 8 to 79 μV/K, while it gave another, Fe₂VAl, a false gap of about 1 eV. In later tests with the DFT code on ScAs and WSi₂, whose bands overlap by over 1 eV, it had the right signs, and missed their small coefficients by up to 7 μV/K. In our tests on 16 doped crystals with gaps under 1 eV in r²SCAN, it missed 66 measured coefficients by 20 μV/K in the median, and nine in ten by under 70."}, "notes": ["BoltzTraP2 interpolated the bands from 399 k-points that symmetry leaves distinct, and misses further points near the edges by about 1 meV.", "The undoped values hang on the gap, and the coefficient above all on the assumption that electrons and holes have the same relaxation time. At 300 K they hold only for a perfect crystal, since a real one's defects can outnumber so few carriers.", "Each mass is that of one parabolic band with as many electrons and the same conductivity or Seebeck coefficient. Those are of the electrons alone, and count the undoped crystal's own among them.", "The values without an axis are for grains of all orientations side by side.", "While one sign of carrier conducts, the coefficient depends on how the relaxation time changes with energy, and not on its length. The second set of values has scattering in proportion to the density of states, which in doped crystals missed measurements by more, nearly always falling short, and sometimes had the wrong sign.", "Doping only moves the Fermi level in the static crystal's bands, which is crude at 10²¹ per cm³. Phonon drag and polarons are left out, and whether the crystal can be so doped or so heated isn't calculated.", "The remaining notes are on the crystal's structure and ground state.", "The ground state's two gaps alone don't show whether spin–orbit coupling has inverted the bands.", "r²SCAN+rVV10 puts Cu's and Ag's filled d levels too high, so such a compound's gap is typically 0.6 to 1.1 eV too narrow, and can close."], "caution": "Some of these results are doubtful; see the notes after them.", "structure": {"cell": {"a": 8.201, "b": 9.843, "c": 11.857}, "sites": [["Ag", "8b", 0.25, 0.25, 0], ["Ge", "4a", 0, 0, 0.2319], ["Si", "4a", 0, 0, 0.7604], ["Te", "8c", 0, 0.2222, 0.6589], ["Te", "8d", 0.2497, 0, 0.8922]], "relaxed_in": "r²SCAN+rVV10", "starting_structure": "a calculated one from the Alexandria database"}, "values": {"net_doping_per_cm3": [1e+18, 1e+19, 1e+20, 1e+21], "seebeck_coefficient_microvolt_per_K": {"300 K": [-318, -139, -43, null], "600 K": [-352, -224, -97, null], "900 K": [-128, -267, -164, null]}, "seebeck_coefficient_with_scattering_by_density_of_states_microvolt_per_K": {"300 K": [-267, -97, -13, null], "600 K": [-329, -164, -27, null], "900 K": [-236, -201, -52, null]}, "seebeck_coefficient_by_axis_microvolt_per_K": {"a": {"300 K": [-321, -143, -47, null], "600 K": [-347, -229, -96, null], "900 K": [-103, -259, -144, null]}, "b": {"300 K": [-316, -136, -36, null], "600 K": [-376, -220, -120, null], "900 K": [-207, -307, -234, null]}, "c": {"300 K": [-311, -134, -38, null], "600 K": [-342, -214, -79, null], "900 K": [-120, -242, -124, null]}}, "conductivity_over_relaxation_time_1e18_per_ohm_m_s": {"300 K": [0.11, 1.1, 9.2, null], "600 K": [0.12, 1.0, 8.9, null], "900 K": [0.43, 1.1, 8.5, null]}, "conductivity_over_relaxation_time_by_axis_1e18_per_ohm_m_s": {"a": {"300 K": [0.18, 1.8, 17, null], "600 K": [0.21, 1.8, 16, null], "900 K": [0.76, 1.8, 15, null]}, "b": {"300 K": [0.079, 0.77, 5.5, null], "600 K": [0.08, 0.7, 5.6, null], "900 K": [0.27, 0.73, 6.6, null]}, "c": {"300 K": [0.078, 0.75, 5.4, null], "600 K": [0.08, 0.67, 5.1, null], "900 K": [0.26, 0.63, 4.4, null]}}, "undoped_seebeck_coefficient_microvolt_per_K": {"300 K": -147, "600 K": -81, "900 K": -66}, "undoped_seebeck_coefficient_with_scattering_by_density_of_states_microvolt_per_K": {"300 K": -481, "600 K": -291, "900 K": -224}, "undoped_seebeck_coefficient_by_axis_microvolt_per_K": {"a": {"300 K": -45, "600 K": -33, "900 K": -38}, "b": {"300 K": -512, "600 K": -254, "900 K": -150}, "c": {"300 K": -134, "600 K": -74, "900 K": -63}}, "undoped_conductivity_over_relaxation_time_1e18_per_ohm_m_s": {"300 K": 0.00034, "600 K": 0.054, "900 K": 0.4}, "undoped_conductivity_over_relaxation_time_by_axis_1e18_per_ohm_m_s": {"a": {"300 K": 0.00061, "600 K": 0.098, "900 K": 0.72}, "b": {"300 K": 0.00018, "600 K": 0.029, "900 K": 0.24}, "c": {"300 K": 0.00024, "600 K": 0.036, "900 K": 0.24}}, "undoped_carriers_of_each_sign_per_cm3": {"300 K": 1800000000000000.0, "600 K": 3.1e+17, "900 K": 2.6e+18}, "fermi_level_above_the_conduction_band_bottom_eV": {"300 K": [-0.03, 0.06, 0.26, null], "600 K": [-0.11, 0.02, 0.25, null], "900 K": [-0.14, -0.04, 0.21, null]}, "conductivity_mass_in_electron_masses": {"300 K": [0.25, 0.25, 0.31, null], "600 K": [0.26, 0.27, 0.32, null], "900 K": [0.29, 0.29, 0.33, null]}, "seebeck_mass_in_electron_masses": {"300 K": [0.25, 0.26, 0.31, null], "600 K": [0.27, 0.27, 0.38, null], "900 K": [0.33, 0.34, 0.5, null]}, "highest_power_factor_over_relaxation_time_1e10_W_per_m_K2_s": {"300 K": 12, "600 K": 42, "900 K": 75}, "doping_at_that_power_factor_per_cm3": {"300 K": 5e+20, "600 K": 6e+20, "900 K": 7e+20}, "seebeck_coefficient_at_that_power_factor_microvolt_per_K": {"300 K": -58, "600 K": -100, "900 K": -124}, "with_a_coefficient_of_at_least_100_microvolt_per_K": {"highest_power_factor_over_relaxation_time_1e10_W_per_m_K2_s": {"300 K": 2.2}, "doping_at_that_power_factor_per_cm3": {"300 K": 1e+19}, "seebeck_coefficient_at_that_power_factor_microvolt_per_K": {"300 K": -132}}, "gap_of_these_bands_eV": 0.41}, "ground_state": {"method": "r²SCAN+rVV10", "program": "dft", "energy_above_hull_meV_per_atom": 72, "magnetic_order": "none"}, "notes_on_the_results": {"notes": ["The bands are r²SCAN's, corrected by a fit to HSE06's own levels at 37 k-points. Near the edges the fit misses a point that is left out of it by about 4 meV, on average.", "The bands have a gap of 0.41 eV, against a gap of 0.11 eV in r²SCAN with spin–orbit coupling. HSE06 was made self-consistent on a thin k-mesh, which can widen a narrow gap by about 0.05 eV.", "Within 0.3 eV of their bottom, the conduction bands have minima at the zone-boundary point k = (1, 0, 0) (one valley). Here k is in the reciprocal axes of the conventional cell. Valleys with a barrier of under 15 meV between them count as one.", "The undoped crystal's own electrons and holes change the coefficient by 10 μV/K or more up to 10¹⁸ per cm³ at 600 K and up to 10¹⁹ at 900 K, and the second set's often at heavier doping and lower temperature too. Those values hang on the gap, and on giving electrons and holes the same relaxation time.", "A null Seebeck coefficient at one doping is where the Fermi level would lie over 0.5 eV beyond the gap, which wasn't calculated.", "The highest power factor is sought among the dopings of 10¹⁷ to 10²¹ per cm³ that give the coefficient the carriers' own sign, and leave the Fermi level within 0.5 eV of the gap. At 300, 600 and 900 K it is still rising at one of those limits. At 300 K its coefficient is under 100 μV/K in size, so the carriers' own conduction of heat would leave a poor thermoelectric."]}, "run_times": {"this_property": ["r²SCAN single point, 2 runs (8 atoms): 9 s (36 k-points) and 26 s (192 k-points) on 4 vCPUs (AMD EPYC).", "r²SCAN single point with band energies (8 atoms, 96 k-points, bands at 115 k-points): 17 s on 16 vCPUs (AMD EPYC).", "r²SCAN single point with band energies (8 atoms, 96 k-points, bands at 42 k-points): 26 s on 4 vCPUs (AMD EPYC).", "r²SCAN+SOC single point with band energies, 8 runs (8 atoms, 72 k-points): from 8 s (bands at 12 k-points) to 70 s (bands at 89 k-points) on 16 vCPUs, summing to 4.8 min.", "Gaussian-process model of a hybrid's correction to the bands, 3 runs: 1 to 2 s each on 4 vCPUs (AMD EPYC), summing to 4 s.", "HSE06+SOC single point with band energies, 2 runs (8 atoms, 16 k-points, light settings): 3.1 min (bands at 12 k-points) and 3.2 min (bands at 18 k-points) on 16 vCPUs (Intel Xeon).", "BoltzTraP2, band interpolation and Boltzmann transport (8 atoms, 10 bands, 399 irreducible k-points): 11 s on 4 vCPUs (AMD EPYC).", "BoltzTraP2, band interpolation and search for valleys (8 atoms, 10 bands, 399 irreducible k-points): 9 s on 4 vCPUs (AMD EPYC).", "Together these used 3.1 vCPU-hours."]}}